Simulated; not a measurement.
{"formula": "MgSnN2", "space_group": "I-42d", "property": "point defect", "of": {"defect": "N vacancy"}, "method": {"name": "DD-RSH-CAM supercell at one k-point, with the atoms held where r²SCAN left them after a search in PBEsol, and corrected for its size", "program": "VASP 6.6.1, with our DFT code for the band gap and the permittivities, and pydefect 0.10.1 for the correction", "known_error": "Seven anion vacancies' levels were 0.2 eV from measured ones on average."}, "notes": ["Charges from +3 to −1 were calculated, in a supercell of 64 atoms whose images lie 9.7 Å apart. There, at one mean-value k-point, away from Γ, VASP relaxed 13 defect structures with PBEsol, and then, with r²SCAN, the best at each charge that the defect held. A relaxation stops, often at its first step in the second functional, once it is predicted to gain under 4 meV more in the first or 8 meV in the second, and that gain is counted. One that runs out of steps may have up to 50 meV left. The size correction (after Kumagai and Oba) uses a static permittivity of 9.3 to 10.2 by axis.", "The remaining notes are on the crystal's structure and ground state.", "The gap in r²SCAN is typically 20 to 30% too narrow, by our tests."], "caution": "Some of these results are doubtful; see the notes after them.", "values": {"host_band_gap_eV": 2.57, "stable_charges": [3, 2, 1, 0], "transition_levels": [{"charges": "+3/+2", "above_valence_band_eV": 0.4, "below_conduction_band_eV": 2.17}, {"charges": "+2/+1", "above_valence_band_eV": 0.53, "below_conduction_band_eV": 2.04}, {"charges": "+1/0", "above_valence_band_eV": 2.55, "below_conduction_band_eV": 0.03, "kind": "shallow donor"}]}, "structure": {"cell": {"a": 4.83, "c": 9.564}, "sites": [["Mg", "4a", 0, 0, 0], ["Sn", "4b", 0, 0, 0.5], ["N", "8d", 0.254, 0.25, 0.125]], "relaxed_in": "r²SCAN", "starting_structure": "a calculated one from the Open Quantum Materials Database"}, "ground_state": {"method": "r²SCAN", "program": "our DFT code", "energy_above_hull_meV_per_atom": 21, "magnetic_order": "none"}, "notes_on_the_results": {"notes": ["VASP then ran DD-RSH-CAM on five of the defect's structures and on the perfect cell, with the atoms held. Those are the states that were stable in r²SCAN or might become so, and the hybrid hasn't tested any other charge. The valence-band top is the perfect cell's highest level, moved by r²SCAN's step from its k-point to the true top, and the gap of 2.6 eV is DD-RSH-CAM's by our DFT code. These values leave out spin–orbit coupling, which hardly changes the ground state's gap. DD-RSH-CAM's share of exact exchange falls from 100% at short range to 18% at long range, which is the inverse of the crystal's electronic permittivity, and is half way between at 0.4 Å.", "As the Fermi level rises through the gap, the defect's charge goes from +3 to +2, then +1, then 0. (+3/+2) lies 0.40 eV above the valence-band top and 2.17 eV below the conduction-band bottom. (+2/+1) lies 0.53 eV above the valence-band top and 2.04 eV below the conduction-band bottom. (+1/0) is shallow: no deeper state of its electron was found, and a hydrogen-like model with a calculated band mass of 0.18 free-electron masses binds it by roughly 0.027 eV. No negative state was found to be stable in the gap (though the crossing (+1/−1) lies only 0.31 eV inside the conduction band).", "Counting from the valence-band top, the study from r²SCAN's energies, in HSE06's gap of 2.2 eV, has (+2/+1) at 0.25 eV; (+1/0) shallow, about 0.027 eV from the conduction-band bottom by a hydrogen-like model. That puts (+2/+1) 1.92 eV below HSE06's conduction-band bottom.", "At a charge of +3, its 2 nearest Sn (at first 2.07 Å away) move about 0.35 Å outwards, and its 2 nearest Mg (at first 2.10 Å away) move about 0.35 Å outwards. At a charge of +2, with one unpaired electron and 72% of the atoms' spin on five N and two Sn, its 2 nearest Sn (at first 2.07 Å away) move about 0.1 Å outwards, and its 2 nearest Mg (at first 2.10 Å away) move about 0.25 Å outwards. At a charge of +1, its 2 nearest Sn (at first 2.07 Å away) move about 0.1 Å inwards, and its 2 nearest Mg (at first 2.10 Å away) move about 0.2 Å outwards.", "No search was made for a distortion that traps its electron on the host's atoms, and one so light is taken to stay free.", "A shallow level's depth isn't the hybrid's own, since the model takes its mass and permittivity from the study in r²SCAN. The charge +2 is stable by only 0.07 eV, which is within this method's error, so it may not be stable at all.", "The remaining notes are on the crystal's structure and ground state.", "The crystal lies 21 meV per atom above another structure of this formula, one from the Materials Project in space group Pna2_1."]}, "run_times": {"this_property": ["Our DFT code, r²SCAN DFPT permittivity and Born charges with their ground state (8 atoms, 200 k-points, further k-points of its own for the field's response): 23 s on 16 vCPUs (AMD EPYC).", "Our DFT code, RPA@r²SCAN dielectric matrix at one q-point with its ground state (8 atoms, 9 k-points, 1,001 empty bands, 150 eV screening cutoff): 16 s on 16 vCPUs (AMD EPYC).", "Our DFT code, DD-RSH-CAM single point (8 atoms, 147 k-points): 13 min on 16 vCPUs (AMD EPYC).", "Our DFT code, HSE06 single point (8 atoms, 147 k-points): 7.6 min on 16 vCPUs (AMD EPYC).", "Our DFT code, r²SCAN single point with band energies (8 atoms, 6×6×6 k-mesh, bands at 4 k-points): 8 s on 4 vCPUs (AMD EPYC).", "Our DFT code, r²SCAN DFPT Γ-point phonons, permittivity and Born charges with their ground state (8 atoms, 200 k-points, further k-points of its own for the field's response): 28 s on 16 vCPUs (AMD EPYC).", "pydefect, finite-size charge corrections, 18 runs: 2 to 3 s each on 4 vCPUs, summing to 38 s.", "Its runs, timed or not, include those on the perfect crystal, and the semilocal search for the defect's structures."]}}